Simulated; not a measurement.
{"material": "amorphous Y₃₉Hf₃₈La₂₃ oxynitride with 45% N", "family": "amorphous high-κ oxides", "design": {"base": "La", "second": "Hf", "second_percent": 38, "third": "Y", "third_percent": 39, "fourth": null, "fourth_percent": 0, "nitrogen": 45}, "nominal_atomic_percent": {"Hf": 15.97, "La": 9.67, "N": 26.09, "O": 31.89, "Y": 16.39}, "method": "One cell of this glass, which learned potentials quenched from the melt and DFT then relaxed. One cell's values scatter about the glass's. Springs kept the hot anions from pairing. So fast a quench leaves more disorder than a real glass has, and the composition may really crystallise or unmix. VASP then calculated the cells in r²SCAN+rVV10 at one k-point, without spin. A cell counts as relaxed if no force is over 0.15 eV/Å. A learned potential proposes how the ions follow a strain or a field, and directions in which it slides are pinned. That can leave one cell's modulus a fifth too high. The moduli are Voigt's averages, an upper bound. Neighbours are counted within 1.32 times the cation's usual distance to its three nearest anions, and their means are over the cations. The mean bond length averages each kind of bond's median. The formation energy is from the elements' crystals and molecules, whose runs had their own cutoff and k-meshes, with no correction. The electrons' responses are plain r²SCAN's. The spectrum is of independent electrons on a finer mesh, with the empty bands raised by HSE06's shift. Tauc's line is fitted where α is 30,000 to 200,000 per cm, and no gap is given where it ends well below the cells' lowest transitions. The index is at 633 nm, from ε∞ in a finite field, with that spectrum's dispersion.", "check_against_measurements": {"summary": "Against measurements on dense films and bulk glasses of oxides and oxynitrides, this method's mean error, and its root-mean-square error in a change, were: density 1% low and 5% (45 cases); Young's modulus 18% low and 21% (29 cases); index 1% high and 3% (34 cases); dielectric constant κ 3% low and 37% (76 cases); Tauc gap 13% low and 23% (31 cases, and 1 with no value). Over amorphous materials of all sorts, they were 1% high and 2% for 50 bond lengths, and 1% high and 13% for 53 coordination numbers. No formation energy or thermal conductivity was compared.", "properties": {"density": {"bar": "met", "least_change_taken_as_resolved": "12%"}, "Young's modulus": {"bar": "missed, with an error in a change of 21% (23% among films), against a bar of 11% and 64% for predicting no change", "least_change_taken_as_resolved": "26%"}, "refractive index": {"bar": "missed, with an error in a change of 4.1% among films, against a bar of 3.5% and 19% for predicting no change", "least_change_taken_as_resolved": "7%"}, "dielectric constant κ": {"bar": "missed, with an error in a change of 37% (45% among films), against a bar of 15% and 90% for predicting no change", "least_change_taken_as_resolved": "57%"}, "Tauc gap": {"bar": "missed, with an error in a change of 23%, against a bar of 9% and 39% for predicting no change", "least_change_taken_as_resolved": "26%"}, "mean bond length": {"bar": "missed, with an error in a change of 2.7% among films, against a bar of 2% and 22% for predicting no change", "least_change_taken_as_resolved": "4%"}, "mean coordination number": {"bar": "missed, with an error in a change of 13% (15% among films), against a bar of 10% and 69% for predicting no change", "least_change_taken_as_resolved": "17%"}}}, "atoms_in_the_cell": {"Hf": 16, "La": 10, "N": 26, "O": 32, "Y": 16}, "density_g_per_cm3": 6.918, "youngs_modulus_gpa": 109.826, "mean_coordination": 5.571, "mean_bond_length_angstrom": 2.285, "formation_energy_ev_per_atom": -2.784, "bulk_modulus_gpa": 106.804, "shear_modulus_gpa": 41.331, "failures": [], "structure_from_the_learned_potential": {"cubic_cell_side_angstrom": 11.641, "positions_angstrom": {"Hf": [[4.42, 2.976, 9.601], [1.74, 10.112, 0.005], [5.587, 2.706, 6.773], [8.345, 11.052, 4.599], [3.236, 4.207, 0.891], [3.314, 0.148, 8.878], [7.781, 10.328, 1.677], [11.201, 7.733, 9.197], [8.439, 4.26, 2.769], [7.11, 7.869, 4.055], [8.704, 6.979, 11.246], [1.316, 2.028, 7.558], [6.109, 1.656, 3.779], [10.676, 4.747, 0.544], [4.949, 10.278, 3.594], [6.518, 4.853, 0.142]], "La": [[4.623, 7.81, 6.237], [2.656, 1.8, 3.338], [5.209, 4.865, 3.579], [11.241, 11.241, 9.238], [11.09, 2.588, 4.414], [1.879, 9.595, 6.74], [8.871, 1.545, 7.188], [4.916, 8.859, 9.906], [8.639, 8.571, 7.12], [8.535, 2.013, 11.017]], "N": [[6.825, 6.543, 10.604], [11.364, 8.566, 7.375], [1.193, 4.545, 0.64], [6.36, 3.399, 10.353], [6.824, 3.125, 2.481], [3.408, 9.716, 4.865], [6.987, 11.521, 3.128], [2.547, 6.574, 6.379], [11.081, 6.609, 1.354], [4.521, 0.585, 3.132], [0.641, 8.934, 10.384], [8.489, 5.157, 0.811], [4.511, 4.11, 7.879], [2.47, 2.006, 9.398], [6.571, 9.474, 5.203], [4.944, 5.364, 1.329], [4.716, 2.956, 4.956], [8.918, 0.484, 9.39], [9.362, 10.123, 3.083], [5.017, 1.221, 8.188], [0.504, 0.055, 11.407], [3.299, 2.196, 0.821], [11.014, 2.203, 7.899], [3.779, 9.81, 1.897], [3.431, 10.849, 10.67], [1.528, 11.565, 7.806]], "O": [[8.961, 0.02, 0.6], [7.479, 5.743, 3.797], [6.731, 1.103, 5.739], [10.69, 3.159, 10.777], [4.076, 9.963, 7.855], [0.536, 4.799, 4.834], [0.434, 1.26, 2.741], [6.506, 8.746, 2.354], [9.565, 0.935, 4.942], [6.987, 6.735, 6.755], [5.163, 7.177, 4.008], [3.514, 4.596, 10.514], [7.334, 3.779, 7.135], [6.415, 10.61, 0.003], [2.819, 4.254, 3.128], [10.385, 3.687, 2.265], [4.685, 7.005, 8.488], [2.495, 7.043, 2.094], [0.56, 9.629, 1.81], [10.189, 5.939, 10.296], [8.695, 8.753, 0.56], [9.095, 3.732, 4.649], [1.456, 4.151, 7.635], [0.934, 6.203, 9.434], [10.198, 5.732, 7.289], [8.467, 10.807, 6.693], [1.676, 2.251, 5.561], [9.076, 7.576, 4.782], [9.258, 8.367, 9.538], [0.454, 7.63, 4.081], [3.358, 7.814, 11.26], [6.832, 9.616, 8.628]], "Y": [[2.893, 5.713, 8.575], [11.149, 4.391, 8.797], [2.106, 8.903, 3.195], [2.585, 4.329, 5.681], [6.055, 10.959, 7.088], [4.553, 7.624, 1.471], [0.252, 6.66, 6.044], [10.916, 11.429, 1.73], [4.574, 0.105, 0.775], [8.137, 10.235, 10.278], [1.393, 6.879, 11.599], [8.5, 5.336, 5.905], [1.277, 2.171, 11.302], [10.408, 8.163, 2.808], [6.317, 5.48, 8.552], [0.997, 5.611, 2.861]]}}, "structure_relaxed_by_dft": {"cubic_cell_side_angstrom": 11.624, "positions_angstrom": {"Hf": [[4.398, 2.981, 9.589], [1.833, 10.028, 0.005], [5.587, 2.7, 6.763], [8.364, 11.038, 4.628], [3.229, 4.2, 0.891], [3.304, 0.145, 8.857], [7.808, 10.295, 1.703], [11.179, 7.715, 9.202], [8.397, 4.223, 2.735], [7.089, 7.849, 4.077], [8.691, 6.964, 11.243], [1.293, 2.031, 7.524], [6.129, 1.666, 3.773], [10.663, 4.703, 0.537], [4.946, 10.276, 3.578], [6.497, 4.85, 0.142]], "La": [[4.588, 7.853, 6.236], [2.674, 1.774, 3.345], [5.182, 4.891, 3.559], [11.227, 11.196, 9.269], [11.06, 2.576, 4.362], [1.81, 9.629, 6.695], [8.852, 1.574, 7.195], [4.908, 8.85, 9.884], [8.634, 8.556, 7.121], [8.541, 2.013, 11.034]], "N": [[6.803, 6.551, 10.587], [11.303, 8.558, 7.377], [1.184, 4.507, 0.653], [6.344, 3.376, 10.363], [6.764, 3.133, 2.43], [3.405, 9.741, 4.849], [7.022, 11.509, 3.149], [2.527, 6.558, 6.333], [11.095, 6.563, 1.357], [4.555, 0.6, 3.1], [0.654, 8.916, 10.363], [8.469, 5.16, 0.803], [4.512, 4.113, 7.872], [2.463, 2.018, 9.358], [6.572, 9.465, 5.229], [4.92, 5.404, 1.316], [4.725, 2.951, 4.94], [8.874, 0.509, 9.387], [9.387, 10.126, 3.114], [5.009, 1.218, 8.179], [0.561, 0.013, 11.388], [3.324, 2.197, 0.785], [10.987, 2.24, 7.856], [3.744, 9.831, 1.886], [3.486, 10.841, 10.642], [1.49, 11.551, 7.803]], "O": [[8.982, 11.58, 0.579], [7.466, 5.739, 3.76], [6.73, 1.107, 5.744], [10.707, 3.15, 10.737], [4.058, 9.969, 7.843], [0.501, 4.793, 4.806], [0.467, 1.186, 2.771], [6.46, 8.785, 2.4], [9.6, 0.921, 4.993], [6.94, 6.72, 6.689], [5.144, 7.189, 4.016], [3.493, 4.614, 10.489], [7.322, 3.779, 7.116], [6.426, 10.578, 0.038], [2.817, 4.23, 3.102], [10.27, 3.522, 2.16], [4.652, 7.006, 8.477], [2.521, 7.029, 2.101], [0.596, 9.563, 1.771], [10.168, 5.916, 10.286], [8.73, 8.634, 0.737], [9.045, 3.7, 4.617], [1.458, 4.146, 7.617], [0.929, 6.188, 9.414], [10.153, 5.73, 7.277], [8.48, 10.789, 6.721], [1.651, 2.256, 5.532], [9.062, 7.542, 4.798], [9.256, 8.399, 9.587], [0.432, 7.637, 4.066], [3.271, 7.939, 11.279], [6.821, 9.594, 8.631]], "Y": [[2.877, 5.698, 8.548], [11.133, 4.396, 8.771], [2.099, 8.879, 3.208], [2.571, 4.325, 5.66], [6.066, 10.959, 7.103], [4.559, 7.65, 1.461], [0.226, 6.657, 6.023], [10.952, 11.373, 1.708], [4.597, 0.142, 0.759], [8.117, 10.259, 10.271], [1.382, 6.855, 11.591], [8.487, 5.325, 5.865], [1.291, 2.144, 11.273], [10.355, 8.129, 2.761], [6.299, 5.504, 8.514], [1.023, 5.624, 2.859]]}}, "run_times": ["melt and quench on the learned potential PET-MAD-S 1.6 (with VASP's single points, to correct its pressure), 6 runs (100 to 102 atoms): 7,806 to 11,979 s each on 4 vCPUs (AMD EPYC).", "r²SCAN+rVV10 relaxation in VASP, 6 runs (100 to 102 atoms): 567 to 3,722 s each on 16 vCPUs (AMD EPYC, Intel Xeon).", "r²SCAN response to a field in VASP, 4 runs (100 to 102 atoms): 2,388 to 12,914 s each on 16 vCPUs (AMD EPYC, Intel Xeon).", "r²SCAN+rVV10 force constants in VASP, 4 runs (100 to 102 atoms): 913 to 1,602 s each on 16 vCPUs (AMD EPYC, Intel Xeon).", "r²SCAN+rVV10 elastic constants in VASP, 6 runs (100 to 102 atoms): 1,638 to 4,686 s each on 16 vCPUs (AMD EPYC, Intel Xeon).", "HSE06 levels in VASP, 4 runs (100 to 102 atoms): 408 to 698 s each on 16 vCPUs (AMD EPYC, Intel Xeon).", "r²SCAN optical spectrum in VASP, 4 runs (100 to 102 atoms): 1,087 to 2,313 s each on 16 vCPUs (AMD EPYC, Intel Xeon)."]}